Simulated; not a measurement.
{"formula": "Hf2Cr3Si", "space_group": "R-3m", "property": "relaxed structure and formation energy", "method": {"name": "r²SCAN", "program": "dft", "known_error": "On magnetic metals in our tests, it missed measured formation enthalpies by 0.08 eV per atom and volumes by 2% on average. Its competing phases and elements may have used any of our builds. Put on one zero, their energies agreed within 0.13 meV per atom in nine of ten, but about one magnetic run in fifty ended in another state."}, "notes": ["A learned potential took the relaxation's first steps, and DFT finished it. No distortion of lower symmetry was looked for, except any that an order of spins or orbitals brings, so the crystal may be unstable against one.", "The values with spin–orbit coupling rest on a further run, with no atom moved and the spins started along c. All the others leave it out.", "The hull is built from a list of measured and predicted phases of these elements, in the same method. Most of those were relaxed by a learned potential and then loosely by DFT, which in a few left the potential's cell as it was.", "In our tests the cohesive energies of 22 transition metals missed by 0.4 eV per atom on average, and a compound carries its elements' errors in proportion.", "The states at the Fermi level are averaged over about 0.1 eV.", "The formation energy is relative to hcp Hf, antiferromagnetic bcc Cr and diamond Si.", "r²SCAN puts the magnetic metals Cr, Fe and Co too low in energy beside many of their compounds, so one that has been made can seem unstable, most of all where that element is among its competing phases. In our tests, the formation energies of CoSb, Co₂P, Zr₂Co, HfCo₂, FeGe, FeSi and Cr₃Si lay about 0.1 to 0.2 eV per atom above measured ones, but those of Pt's alloys with Cr or Fe (CrPt₃, FePt, FePt₃ and Fe₃Pt) lay about as far below.", "r²SCAN can give a metal moments that are too large, or that the real one lacks, and can choose the wrong order."], "caution": "Some of these results are doubtful; see the notes after them.", "structure": {"cell": {"a": 4.974, "c": 12.483}, "sites": [["Hf", "6c", 0, 0, 0.3781], ["Cr", "9d", 0.5, 0, 0.5], ["Si", "3a", 0, 0, 0]], "relaxed_in": "r²SCAN", "before_relaxation": {"source": "a calculated one from the Alexandria database", "space_group": "R-3m", "cell": {"a": 4.956, "c": 12.515}, "sites": [["Hf", "6c", 0, 0, 0.3778], ["Cr", "9d", 0.5, 0, 0.5], ["Si", "3a", 0, 0, 0]]}}, "values": {"formation_energy_eV_per_atom": -0.192, "energy_above_hull_meV_per_atom": 202, "cohesive_energy_eV_per_atom": 4.83, "band_gap_eV": 0.0, "states_at_fermi_level_per_eV_per_atom": 0.83, "unenhanced_sommerfeld_coefficient_mJ_per_K2_per_mol_of_atoms": 1.95, "density_g_per_cm3": 10.08, "volume_Å3_per_atom": 14.86, "magnetic_order": "antiferromagnetic", "kind_of_order_is_decided_in_this_method": true, "net_moment_μB_per_formula_unit": 0.0, "formation_energy_with_spin_orbit_eV_per_atom": -0.197, "band_gap_with_spin_orbit_eV": 0.0, "states_at_fermi_level_with_spin_orbit_per_eV_per_atom": 0.82, "dimensions_of_bonding": 3, "is_polar": false, "nearest_neighbours_Å": {"Cr–Cr": 2.49, "Cr–Si": 2.53, "Hf–Cr": 2.92}, "neighbours": {"Hf": "9 Cr (6 at 2.92 and 3 at 3.00 Å), 3 Si at 2.93 Å and 4 Hf (1 at 3.04 and 3 at 3.08 Å)", "Cr": "4 Cr at 2.49 Å, 2 Si at 2.53 Å and 6 Hf (4 at 2.92 and 2 at 3.00 Å) [icosahedron]", "Si": "6 Cr at 2.53 Å and 6 Hf at 2.93 Å [icosahedron]"}, "lowest_mixture_of_other_formulas": [{"formula": "Hf2Si", "space_group": "I4/mcm", "share_of_atoms": 0.5, "formation_energy_eV_per_atom": -0.789, "structure_is_from": "the Materials Project"}, {"formula": "Cr", "share_of_atoms": 0.5}], "energy_above_that_mixture_meV_per_atom": 202}, "notes_on_the_results": {"notes": ["Another structure of this formula, one from the Materials Project in space group P6_3/mmc, lies 31 meV per atom below the crystal. That structure has a formation energy of −0.223 eV per atom and 15.0 Å³ per atom, and is listed with 12 atoms in its primitive cell. On its own mesh of k-points, that structure's gap is zero in r²SCAN.", "In its magnetic order, a distortion strains the crystal by up to 0.4%, which is averaged out in the structure that is given."]}, "run_times": {"relaxation_and_ground_state": ["The learned potential PET-OMat, first guess at the structure, which DFT may not use (6 atoms): 11 s on 4 vCPUs (Intel Xeon).", "r²SCAN single point, 9 runs: from 6 s (6 atoms, 5×5×5 k-mesh, spin-polarised) to 74 s (12 atoms, 256 k-points, spin-polarised, light settings) on 4 vCPUs (Intel Xeon), summing to 4.5 min.", "r²SCAN single point, 9 runs (spin-polarised): from 18 s (12 atoms, 490 k-points) to 69 s (12 atoms, 256 k-points, light settings) on 16 vCPUs, summing to 5.5 min.", "r²SCAN relaxation, 2 runs (6 atoms, 432 k-points): 9 s (4 steps) and 9 s (6 steps) on 4 vCPUs (Intel Xeon).", "r²SCAN relaxation, 5 runs (spin-polarised): from 6 s (6 atoms, 7×7×7 k-mesh, 6 steps) to 96 s (12 atoms, 200 k-points, 11 steps) on 16 vCPUs, summing to 2.9 min.", "r²SCAN single point, 3 runs (6 atoms, spin-polarised): from 39 s (448 k-points, light settings) to 60 s (8×8×8 k-mesh, light settings) on 4 vCPUs (Intel Xeon), summing to 2.4 min.", "r²SCAN single point with band energies (12 atoms, 512 k-points, bands at 356 k-points, spin-polarised): 57 s on 16 vCPUs (Intel Xeon).", "r²SCAN single point with density of states (12 atoms, 108 k-points, 864-point k-mesh for the density of states, spin-polarised): 13 s on 16 vCPUs (AMD EPYC).", "r²SCAN+SOC single point with density of states (12 atoms, 108 k-points, 864-point k-mesh for the density of states): 2.1 min on 16 vCPUs (Intel Xeon).", "Together these used 3.6 vCPU-hours."]}}